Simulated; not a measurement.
{"formula": "Ca6HfO8", "space_group": "Fm-3m", "property": "point defect", "of": {"defect": "interstitial Ca"}, "method": {"name": "r²SCAN supercell at one k-point, searched from several starting structures in PBEsol, relaxed in VASP, given its energies by single points in our DFT code, corrected for its size, and set against HSE06's band edges", "program": "VASP 6.6.1 for the supercells' structures, with our DFT code for their energies, our DFT code for the band edges and the permittivity, and pydefect 0.10.1 for the correction", "known_error": "This sort of defect wasn't checked systematically, but donors' levels deeper than 0.1 eV were 0.4 eV from measured ones on average, and anion vacancies' 0.6 eV; formation energies were 0.5 eV off for Schottky and Frenkel pairs, nearly all in halides, and a like calculation of neutral oxygen vacancies was 0.8 eV off. All those tests but the oxygen vacancies' had VASP's energies for the supercells, and not our DFT code's. The cells weren't relaxed again in our DFT code, which would usually change the energies only slightly."}, "notes": ["Only its likeliest places were calculated, so a lower one may have been missed. Only the nearest neighbours are listed, so longer bonds may be left out. HSE06 often makes so wide a gap too narrow, by a few tenths of an eV or, in the widest, by over 2 eV, so levels may lie further from one edge or both than is given, and one just inside the true gap may be missed. The edges' error also passes into the formation energies of charged states, and of those with a shallow or localised carrier.", "The remaining notes are on the crystal's structure and ground state.", "The gap in r²SCAN is typically 20 to 30% too narrow, by our tests."], "caution": "Some of these results are doubtful; see the notes after them.", "values": {"host_band_gap_eV": 5.85, "stable_charges": [2, 1], "further_charges_may_be_stable": true, "transition_levels": [{"charges": "+2/+1", "above_valence_band_eV": null, "below_conduction_band_eV": null}], "formation_energy_with_fermi_level_at_valence_band_top_eV": {"+2": -8.29, "+1": null}, "formation_energy_with_fermi_level_in_mid_gap_eV": -2.44, "growth_for_these_energies": {"favours_the_defect": "most", "chemical_potentials_from_elements_at_0_K_eV": {"Ca": -0.52}, "in_equilibrium_with": ["the phases into which the crystal would decompose, in its place", "elemental Hf", "solid CaO from the Materials Project", "solid CaHfO₃ from the Materials Project"]}, "opposite_growth": {"chemical_potentials_from_elements_at_0_K_eV": {"Ca": -5.34}, "in_equilibrium_with": ["the phases into which the crystal would decompose, in its place", "O₂ gas at 1000 K and 1 bar", "solid CaO from the Materials Project"], "adds_to_formation_energy_eV": 4.81}, "unpaired_electrons": {"+2": 0, "+1": 1}}, "structure": {"cell": {"a": 9.529}, "sites": [["Ca", "24d", 0, 0.25, 0.25], ["Hf", "4a", 0, 0, 0], ["O", "8c", 0.25, 0.25, 0.25], ["O", "24e", 0.2202, 0, 0]], "relaxed_in": "r²SCAN", "starting_structure": "a calculated one from the Materials Project"}, "ground_state": {"method": "r²SCAN", "program": "our DFT code", "energy_above_hull_meV_per_atom": 12, "magnetic_order": "none"}, "notes_on_the_results": {"notes": ["Charges from +2 to −4 were calculated, in a supercell of 60 atoms whose images lie 9.5 Å apart. There, at one mean-value k-point, away from Γ, VASP relaxed 15 defect structures with PBEsol, and then, with r²SCAN, the best at each charge that the defect held. A relaxation stops, often at its first step in the second functional, once it is predicted to gain under 4 meV more in the first or 8 meV in the second, and that gain is counted. One that runs out of steps may have up to 50 meV left. The size correction (after Kumagai and Oba) uses a static permittivity of 12.4.", "Aligned by the mean electrostatic potential, HSE06's valence-band top lies 0.72 eV below r²SCAN's, and its conduction-band bottom 0.39 eV above r²SCAN's, whose gap is 4.73 eV with the supercell's settings. These values leave out spin–orbit coupling, which narrows the ground state's gap by 0.04 eV. Unless it is said below, a deep level stays put while those edges move, so its depth changes by that edge's shift.", "The formation energies and levels are from single points in our DFT code with r²SCAN, at the same k-point, on the structures that VASP relaxed: the perfect cell's and the defect's at charges of +2, +1, 0 and −1, and also as the trapped electron distorts it. The elements' energies are our DFT code's too, as the chemical potentials are. The structures, the spins, the orbitals that decide which states count, the band masses and the relaxation that follows a capture are VASP's. So are r²SCAN's own gap and band edges above. Any other structure's energy is VASP's, plus the two codes' difference at the nearest of those charges.", "It isn't known whether the defect can turn negative.", "At a charge of +2, it has 6 O at 2.52 to 2.55 Å. At a charge of +1 the defect has the localised electron. 38% of its orbital is on one Ca, with 22% in all on three more Ca nearby. The first Ca's 6 bonds to O, of 2.52 to 2.55 Å, lengthen by between 0.03 and 0.07 Å.", "These energies put the crystal 12 meV per atom above its competing phases of other formulas, which is within the functional's error, so it is taken as level with them, which narrows the chemical potentials' range or fixes them. From its element at 0 K, whatever else that would form, it costs 0.52 eV less.", "The following capture's numbers are only for information, and aren't settled, since the energy of one of its two charges isn't. At a charge of +1 the defect can capture a hole from the valence-band top, which frees 5.01 eV. The atoms then move, by 1.6 amu^½ Å in mass-weighted distance, and give 0.98 eV to phonons, so the emission peaks at 4.04 eV. Of that relaxation, 0.46 eV is the correction for the cell's size, mostly for the ions' polarisation beyond it. The motion and its forces are only those within the cell. By the forces that set off that motion, the phonons' mean energy is 55 meV, and so the Huang–Rhys factor is 18. That makes the band 0.55 eV wide at half its height in the cold, and 0.62 eV at 300 K. The two states' parabolas cross 4.2 eV up, which is the classical barrier to capture without light. Any error in HSE06's gap passes into these energies.", "These further numbers aren't settled. A state at a charge of 0 isn't counted, since this method can't put a further, loosely held electron on the same footing as the trapped first one. If it is counted, then by r²SCAN's own states, at +2, +1, 0, −1, −2, −3 and −4, without the trapped one, (+1/0) lies 0.11 eV below the conduction-band bottom. A carrier in a wide orbital is counted from its band edge there, and moves with it from r²SCAN to HSE06. The energy of so spread an electron depends on the cell. At its one k-point, the perfect crystal's lowest empty level lies 0.32 eV above the conduction-band bottom.", "At a charge of +1 the electron is loosely trapped. In our tests such ones came out up to 1.1 eV deeper than in HSE06, so that charge's energy and levels aren't settled. Whether a charge more negative than +1 is stable isn't known, since that turns on an energy that this method can't give.", "These numbers aren't settled, and are only for information. With the Fermi level at the valence-band top, the formation energy came out at −3.27 eV at a charge of +1 and 2.50 eV or less at 0. A bound isn't a run's energy, but that of the next charge with a weakly bound carrier added. A localised carrier's energy is from an orbital of the distorted cell without it, and moves with its band edge from r²SCAN to HSE06. Counted from the valence-band top, the runs put the level (+2/+1) at 5.01 eV.", "O₂ is taken as no richer than at 1000 K and 1 bar, and all else is at 0 K. With the Fermi level less than 4.14 eV above the valence-band top its energy is below zero, so it would form until it had pushed the Fermi level back."]}, "run_times": {"this_property": ["Our DFT code, r²SCAN single point, 7 runs: from 7 s (15 atoms, 4×4×4 k-mesh) to 54 s (61 atoms, 1 k-point, spin-polarised, charged cell) on 4 vCPUs, summing to 3.9 min.", "Our DFT code, HSE06 single point (15 atoms, 3×3×3 k-mesh): 24 s on 16 vCPUs (AMD EPYC).", "Our DFT code, r²SCAN single point with band energies, 2 runs (15 atoms, 5×5×5 k-mesh): 7 s (bands at 4 k-points) and 26 s (bands at 14 k-points) on 4 vCPUs.", "Our DFT code, r²SCAN DFPT Γ-point phonons, permittivity and Born charges with their ground state (15 atoms, 4×4×4 k-mesh, further k-points of its own for the field's response): 23 s on 16 vCPUs (AMD EPYC).", "pydefect, finite-size charge corrections, 23 runs: 2 to 6 s each on 4 vCPUs (AMD EPYC), summing to 67 s.", "Its runs, timed or not, include those on the perfect crystal, and any on an element, but not those behind its hull of competing phases."]}}